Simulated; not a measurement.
{"formula": "Ba4SiAs4", "space_group": "P4_2/nmc", "property": "relaxed structure and formation energy", "method": {"name": "r²SCAN+rVV10", "program": "dft"}, "notes": ["A learned potential took the relaxation's first steps, and DFT finished it. No distortion of lower symmetry was looked for, except any that an order of spins or orbitals brings, so the crystal may be unstable against one.", "The hull is built from a list of measured and predicted phases of these elements, in the same method. Most of those were relaxed by a learned potential and then loosely by DFT, which in a few left the potential's cell as it was.", "The formation energy is relative to bcc Ba, diamond Si and grey As."], "caution": "Some of these results are doubtful; see the notes after them.", "values": {"formation_energy_eV_per_atom": -1.209, "energy_above_hull_meV_per_atom": 31, "cohesive_energy_eV_per_atom": 4.09, "band_gap_eV": 0.51, "gap_is_direct": false, "least_direct_gap_eV": 0.6, "density_g_per_cm3": 4.92, "volume_Å3_per_atom": 32.89, "magnetic_order": "none", "dimensions_of_bonding": 3, "is_polar": false, "nearest_neighbours_Å": {"Si–As": 2.42, "Ba–Si": 3.31}, "neighbours": {"Ba": "1 Si at 3.31 Å and 6 As at 3.33 to 3.51 Å [BaAs₆ octahedron, angles 69 to 102°]", "Si": "4 As at 2.42 Å and 4 Ba at 3.31 Å [SiAs₄ tetrahedron, angles 107 to 114°]", "As": "1 Si at 2.42 Å and 6 Ba at 3.33 to 3.51 Å"}, "lowest_mixture_of_other_formulas": [{"formula": "Ba2SiAs2", "space_group": "P2_1/c", "share_of_atoms": 0.556, "formation_energy_eV_per_atom": -1.132, "structure_is_by_analogy": true}, {"formula": "Ba5As4", "space_group": "Cmce", "share_of_atoms": 0.25, "formation_energy_eV_per_atom": -1.375, "structure_is_by_analogy": true}, {"formula": "Ba3As4", "space_group": "Fdd2", "share_of_atoms": 0.194, "formation_energy_eV_per_atom": -1.213, "structure_is_by_analogy": true}], "energy_above_that_mixture_meV_per_atom": -1}, "measured": ["Measured on Ba4SiAs4 (P-43n): volume 32.73 Å³/atom (diffraction)."], "structure": {"origin_choice": 2, "cell": {"a": 9.333, "c": 6.796}, "sites": [["Ba", "8g", 0.25, 0.019, 0.5671], ["Si", "2a", 0.75, 0.25, 0.75], ["As", "8g", 0.25, 0.533, 0.0564]], "relaxed_in": "r²SCAN+rVV10", "before_relaxation": {"source": "a calculated one from the Alexandria database", "space_group": "P4_2/nmc", "origin_choice": 2, "cell": {"a": 9.447, "c": 6.875}, "sites": [["Ba", "8g", 0.25, 0.0177, 0.5665], ["Si", "2a", 0.75, 0.25, 0.75], ["As", "8g", 0.25, 0.533, 0.0562]]}}, "notes_on_the_results": {"notes": ["With a gap as narrow as this crystal's, r²SCAN+rVV10 can put the wrong valley lowest, as it does in Ge.", "Through its 6 As, Ba shares a face with 1 Si, edges with 12 Ba, and corners with 6 Ba (Ba–As–Ba 162 to 164°) and 3 Si. Through its 4 As, Si shares faces with 4 Ba, and corners with 12 Ba.", "The crystal lies 31 meV per atom above another structure of this formula, a measured one (COD 1536002) in space group P-43n. That structure has a formation energy of −1.240 eV per atom and 32.8 Å³ per atom, and is listed with 72 atoms in its primitive cell. On its own mesh of k-points, that structure's gap is 1.2 eV in r²SCAN+rVV10.", "No moments survive from a start with parallel spins.", "The band gap is indirect, from Γ to a point near k = (0, 0, 0.25). At their nearest, the two edges' k-points lie 0.23 Å⁻¹ apart. The least direct gap lies at a point near k = (0, 0, 0.2). Here k is in the reciprocal axes of the conventional cell.", "At its size, the gap in r²SCAN+rVV10 is typically 20 to 40% too narrow, by our tests, and can be under half the real one."], "on_the_method": {"known_error": "On compounds with a large volume per atom in our tests, it missed measured formation enthalpies by 0.06 eV per atom and volumes by 1.7% on average. Its competing phases and elements may have used any of our builds. Put on one zero, their energies agreed within 0.13 meV per atom in nine of ten, but about one magnetic run in fifty ended in another state."}}, "run_times": {"relaxation_and_ground_state": ["The learned potential PET-MAD, first guess at the structure, which DFT may not use (18 atoms): 13 s on 4 vCPUs (AMD EPYC).", "r²SCAN+rVV10 single point, 2 runs (18 atoms): 17 s (72 k-points) and 18 s (16 k-points, spin-polarised) on 4 vCPUs (AMD EPYC).", "r²SCAN+rVV10 relaxation (18 atoms, 45 k-points, 4 steps): 11 s on 16 vCPUs (AMD EPYC).", "r²SCAN+rVV10 single point with band energies, 2 runs (18 atoms, 54 k-points): 11 s (bands at 15 k-points) and 17 s (bands at 44 k-points) on 16 vCPUs (AMD EPYC).", "Together these used 14 vCPU-minutes."]}}